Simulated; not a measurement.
{"formula": "CsLu7Se11", "space_group": "Cmce", "property": "relaxed structure and ground state", "method": {"name": "r²SCAN+D3", "program": "dft", "in_general": "The crystal is relaxed with density functional theory in a plane-wave PAW code, using r²SCAN+D3, with spin. That is r²SCAN, a meta-GGA functional, with the D3(BJ) correction for dispersion forces. DFT starts from a learned potential's guess (PET-MAD or PET-OMat) where that lies near the starting structure, and from the starting structure too where the guess goes far. A few collinear magnetic orders are tried wherever a moment survives, and the relaxation keeps the starting symmetry unless such an order lowers it. All this is at 0 K, for perfectly ordered crystals, without zero-point energy, spin–orbit coupling or a Hubbard U. D3 adds an attraction between pairs of atoms, whose strength goes by their elements and their numbers of neighbours. It is used with Becke–Johnson damping and without its three-body term. D4 has one, but its pair terms differ too, since they depend on charges and have other fitted numbers. In the binding between layers, chains or molecules, that difference outweighed the triples in about half of 38 crystals that we compared. For some elements the pairs' strength can change abruptly with the number of neighbours, which put steps of up to 75 meV per atom in the energies of their measured crystals as we scaled the cells. Such steps turned up with Cr, Mn, Fe, Co, Ni, Ge, Mo, Tc, Ru, Pd, In, Sn, W, Re, Tl and Pb, though seldom with some of them."}, "values": {"volume_Å3_per_atom": 27.94, "density_g_per_cm3": 6.96, "formation_energy_eV_per_atom": -2.094, "band_gap_eV": 1.8, "least_direct_gap_eV": 1.92, "magnetic_order": "none"}, "structure": {"cell": {"a": 15.812, "b": 13.81, "c": 19.448}, "sites": [["Cs", "8f", 0, 0.0859, 0.0941], ["Lu", "8c", 0.25, 0.25, 0], ["Lu", "8d", 0.375, 0, 0], ["Lu", "8f", 0, 0.0946, 0.675], ["Lu", "16g", 0.1265, 0.1742, 0.3284], ["Lu", "16g", 0.2458, 0.0817, 0.8404], ["Se", "8e", 0.25, 0.2597, 0.25], ["Se", "8f", 0, 0.0762, 0.411], ["Se", "8f", 0, 0.2381, 0.2462], ["Se", "16g", 0.1244, 0.1639, 0.582], ["Se", "16g", 0.1262, 0.1702, 0.9174], ["Se", "16g", 0.1285, 0.0013, 0.7469], ["Se", "16g", 0.247, 0.0858, 0.4171]], "relaxed_in": "r²SCAN+D3", "starting_structure": "a measured one from the Crystallography Open Database", "before_relaxation": {"space_group": "Cmce", "cell": {"a": 15.849, "b": 13.858, "c": 19.509}, "sites": [["Cs", "8f", 0, 0.0869, 0.0931], ["Lu", "8c", 0.25, 0.25, 0], ["Lu", "8d", 0.3752, 0, 0], ["Lu", "8f", 0, 0.0953, 0.6754], ["Lu", "16g", 0.1266, 0.1742, 0.3281], ["Lu", "16g", 0.2456, 0.0816, 0.8405], ["Se", "8e", 0.25, 0.2606, 0.25], ["Se", "8f", 0, 0.0756, 0.4104], ["Se", "8f", 0, 0.237, 0.2459], ["Se", "16g", 0.1244, 0.1634, 0.5818], ["Se", "16g", 0.1264, 0.1703, 0.9175], ["Se", "16g", 0.1288, 0.0015, 0.7468], ["Se", "16g", 0.2468, 0.0861, 0.417]]}}, "measured": ["Measured at an unlisted temperature: a = 15.849 Å, b = 13.858 Å and c = 19.509 Å (Lin et al., Inorganic Chemistry, 2012; COD 4328907). The relaxed volume is 0.9% smaller. In the measured cell, the relaxed fractional coordinates put every atom within 0.03 Å of its measured place."], "notes_on_the_results": {"notes": ["Relaxed CsLu₇Se₁₁: space group Cmce, 76 atoms in the primitive cell, 27.94 Å³ per atom, 6.96 g/cm³", "Neighbours: Cs has 11 Se at 3.63 to 4.14 Å. Lu1, Lu2, Lu3 and Lu4 have 6 Se at 2.69 to 2.90 Å [LuSe₆ octahedron, angles 84 to 98°]. Lu5 has 6 Se at 2.70 to 2.84 Å and 1 Lu at 3.52 Å [LuSe₆ octahedron, angles 85 to 96°]. Se1 has 4 Lu (2 at 2.74 and 2 at 2.81 Å). Se2 has 5 Lu (2 at 2.83, 1 at 2.89 and 2 at 2.90 Å). Se3 has 3 Lu (1 at 2.69 and 2 at 2.71 Å) and 1 Cs at 3.63 Å. Se4 and Se6 have 4 Lu at 2.77 to 2.84 Å and 1 Cs at 3.89 to 3.98 Å. Se5 has 3 Lu (1 at 2.70 and 2 at 2.76 Å) and 2 Cs at 4.07 and 4.14 Å. Se7 has 4 Lu (1 at 2.76, 2 at 2.78 and 1 at 2.85 Å) and 1 Cs at 4.01 Å.", "Formation energy: −2.094 eV per atom, from bcc Cs (space group Im-3m), hcp Lu (space group P6_3/mmc, ferromagnetic in r²SCAN+D3, unlike the real metal; the moments lower it by about 25 meV per atom) and trigonal Se (space group P3_121).", "Magnetism: no moments survive from a start with parallel spins.", "Band gap (r²SCAN+D3): 1.80 eV, indirect, from Γ to the zone-boundary point k = (1, 0, 0). The least direct gap is 1.92 eV, at the zone-boundary point k = (1, 0, 0). Here k is in the reciprocal axes of the conventional cell."]}, "run_times": {"this_calculation": ["The learned potential PET-MAD, first guess at the structure, which DFT may not use (76 atoms): 16 s on 4 vCPUs (AMD EPYC).", "r²SCAN+D3 single point, 2 runs (76 atoms): 63 s (18 k-points) and 2.2 min (8 k-points, spin-polarised) on 16 vCPUs (AMD EPYC).", "r²SCAN+D3 relaxation (76 atoms, 8 k-points, 5 steps): 65 s on 16 vCPUs (AMD EPYC).", "r²SCAN+D3 single point with band energies, 2 runs (76 atoms, 8 k-points): 2.3 min (bands at 12 k-points) and 2.4 min (bands at 8 k-points) on 16 vCPUs (Intel Xeon).", "s-dftd3, D3 dispersion energies at several volumes (76 atoms): 1 s on 4 vCPUs (Intel Xeon).", "Together these used 2.4 vCPU-hours."]}}